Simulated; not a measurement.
{"formula": "K2MnRh2S6", "space_group": "C2/m", "property": "effective masses", "method": {"name": "r²SCAN without spin–orbit coupling or phonons, as the bare bands' conductivity masses, averaged over each edge's carriers at 300 K", "program": "The DFT code and BoltzTraP2 26.3.1"}, "notes": ["A carrier's mass is the harmonic mean over directions.", "The distance to the next band is the least at one k-point, among the states within 0.1 eV of the edge.", "The masses are averaged over magnetic domains.", "The moments are held in their order, which a real crystal may have lost at 300 K. Another order, even of nearly the same energy, can halve or double a heavy mass.", "The remaining notes are on the crystal's structure and ground state.", "r²SCAN can choose the wrong magnetic order, or give one to a crystal that really has none."], "caution": "Some of these results are doubtful; see the notes after them.", "structure": {"cell": {"a": 6.143, "b": 10.659, "c": 7.497, "beta": 106.16}, "sites": [["K", "4g", 0, 0.1679, 0], ["Mn", "2c", 0, 0, 0.5], ["Rh", "4h", 0, 0.3326, 0.5], ["S", "4i", 0.2748, 0, 0.33], ["S", "8j", 0.2237, 0.1647, 0.6695]], "relaxed_in": "r²SCAN", "starting_structure": "a calculated one from the Alexandria database"}, "values": {"electron_mass_mₑ": 3.6, "electron_masses_by_direction_mₑ": {"along b": 2.0, "along a": 3.6, "normal to the ab plane": 17}, "electron_density_of_states_mass_mₑ": 5.3, "effective_density_of_conduction_states_at_300_K_per_cm3": 3.1e+20, "distance_to_the_next_conduction_band_of_its_spin_eV": 0.01, "hole_mass_mₑ": 1.4, "hole_masses_by_direction_mₑ": {"at 4° from a": 0.97, "along b": 1.2, "at 4° from the normal to the ab plane": 4.4}, "hole_density_of_states_mass_mₑ": 2.8, "effective_density_of_valence_states_at_300_K_per_cm3": 1.2e+20, "distance_to_the_next_valence_band_of_its_spin_eV": 0.0}, "ground_state": {"method": "r²SCAN", "program": "dft", "energy_above_hull_meV_per_atom": 0, "magnetic_order": "antiferromagnetic"}, "notes_on_the_results": {"notes": ["The magnetic cell is twice as large as the crystal's primitive cell. That folds the bands, so the next band can be the same one, brought from another wavevector.", "The remaining notes are on the crystal's structure and ground state.", "Without a U, the gap in r²SCAN of a compound with moments on an open d shell can be several times too narrow."], "on_the_method": {"known_error": "We have no test on magnets or on bands as narrow as its electrons', whose masses depend strongly on the functional, and whose real carriers often hop as small polarons."}}, "run_times": {"this_property": ["r²SCAN single point with band energies, 6 runs (22 atoms, 90 k-points, spin-polarised): from 20 s (bands at 1 k-point) to 3.3 min (bands at 320 k-points) on 16 vCPUs (Intel Xeon), summing to 9.0 min.", "BoltzTraP2, band interpolation and Boltzmann transport (22 atoms, 18 bands, 577 irreducible k-points): 7 s on 4 vCPUs (AMD EPYC).", "Together these used 2.4 vCPU-hours."]}}